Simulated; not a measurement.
{"material": "amorphous Ga₀.₉Ge₀.₁O₁.₅₅ on Si", "family": "amorphous insulators on silicon, germanium and other cubic channels", "design": {"channel": "Si", "host": "Ga", "guest": "Ge", "share": 0.1, "nitrogen": 0}, "what": "one periodic stack of amorphous Ga₀.₉Ge₀.₁O₁.₅₅ and Si(001), with two interfaces", "formula": "Ga48Ge5O98Si88", "method": "A stack is periodic, with two abrupt interfaces on Si(001), and has no native oxide, interlayer, hydrogen or fixed charge. The insulator has just enough extra anions to take the electrons of the faces' cut bonds. The insulator was melted and quenched between the faces by the learned potential PET-MAD, with every mass set to 25 u, under restraints that keep the channel whole, its back bonds free of anions, the anions apart and the film unpolarised. Then r²SCAN relaxed it for up to about eight steps at one k-point, with the channel's inner planes held, and lined up the two sides by the potentials at their atoms. The insulator's edges are medians over 6 cells of the glass alone, which PET-MAD quenched and r²SCAN relaxed. They are from PBE0 with 1/ε∞ of exact exchange, in one snapshot of PET-MAD's zero-point and 300 K vibrations. The channel's edges are HSE06's at r²SCAN's lattice, with the valence edge raised as spin–orbit coupling raises r²SCAN's. The code is our DFT code, but for the channel's lattice and spin–orbit shift and the glass's ε∞, which are VASP's.", "check_against_measurements": {"summary": "This method failed its check, against internal photoemission from one group on 12 channels and photoemission from seven groups on silicon. Between channels, a change in the insulator's conduction edge over the channel's valence edge was 0.68 eV off (root mean square), where 0.5 was allowed and predicting no change gives 0.70. A change of insulator was 0.69 eV off for electrons, against 0.64, and 0.87 for holes, against 0.92. Without silica, both were about twice as far off as predicting no change. Against internal photoemission, the conduction edges of insulators other than silica lay 0.5 eV too low on silicon, on average, and 0.5 eV too high on germanium. Barriers for holes were 0.7 eV too high on average, and Al₂O₃'s and HfO₂'s on silicon 0.9 to 2.3 eV too high. Nine of the alloy channels weren't compared, SiGe among them. The channel's gap, which the barrier for electrons subtracts, is unchecked, as are the density, the permittivity and the bonds.", "properties": {}}, "caveats": ["The potential feels no long-range field, and it sets where the ions near the interface end up, and so the interface's dipole. Melting eight pairs again in r²SCAN moved their mean barriers by up to 0.7 eV, and the standard errors leave that out.", "A stack has a gap if r²SCAN gives it over 0.3 eV at its one k-point. The others are averaged in, and the mean is unsound if they are the majority.", "By our own rule, a cell is partly crystallised if its cations' strongest Bragg peak is over half a perfect crystal's. Glassy ones have 0.15 to 0.4 of it, and some lie between.", "The hybrid's gaps of these glasses can miss those of real films by about 2 eV either way. Silica's is 9.9 eV against a measured 8.9 (Afanas'ev and Stesmans, 2000)."], "this_stack": {"electron_barrier_ev": null, "hole_barrier_ev": null, "r2scan_gap_at_one_k_point_ev": 0.015}, "mean_of_all_stacks": {"electron_barrier_ev": null, "hole_barrier_ev": null, "percent_with_a_gap": 0.0}, "partly_crystallised": false, "strongest_bragg_peak_of_the_cations": 0.191, "mean_atom_of_the_channel_faces": {"bonds_to_insulator_anions": 2.062, "bonds_to_insulator_cations": 0.0, "bonds_along_the_face": 0.0, "share_with_under_four_bonds": 0.0}, "largest_force_left_ev_angstrom": 0.118, "quench_ps": 14.7, "structure_from_learned_potential": {"lattice_angstrom": [[10.88, 0.0, 0.0], [0.0, 10.88, 0.0], [0.0, 0.0, 32.602]], "sites_fractional": [["Si", 0.9746, 0.9669, 0.4174], ["Si", 0.2634, 0.2611, 0.4194], ["Si", 0.0147, 0.5316, 0.4247], ["Si", 0.235, 0.7255, 0.4152], ["Si", 0.5261, 0.0242, 0.4177], ["Si", 0.7295, 0.2332, 0.4133], ["Si", 0.4721, 0.4676, 0.4186], ["Si", 0.7529, 0.7728, 0.4247], ["Si", 0.1158, 0.3756, 0.3809], ["Si", 0.3724, 0.122, 0.3766], ["Si", 0.1217, 0.8679, 0.3751], ["Si", 0.3744, 0.6157, 0.3753], ["Si", 0.6185, 0.3732, 0.3741], ["Si", 0.8751, 0.1187, 0.3759], ["Si", 0.6235, 0.8745, 0.3765], ["Si", 0.865, 0.6265, 0.381], ["Si", 0.9992, 0.2496, 0.3357], ["Si", 0.2474, 0.9973, 0.3347], ["Si", 0.9931, 0.744, 0.3347], ["Si", 0.2442, 0.4935, 0.3348], ["Si", 0.495, 0.2467, 0.3332], ["Si", 0.7486, 0.9973, 0.3336], ["Si", 0.4987, 0.7475, 0.3351], ["Si", 0.7489, 0.5011, 0.3356], ["Si", 0.125, 0.125, 0.292], ["Si", 0.375, 0.375, 0.292], ["Si", 0.125, 0.625, 0.292], ["Si", 0.375, 0.875, 0.292], ["Si", 0.625, 0.125, 0.292], ["Si", 0.875, 0.375, 0.292], ["Si", 0.625, 0.625, 0.292], ["Si", 0.875, 0.875, 0.292], ["Si", 0.0, 0.0, 0.2503], ["Si", 0.25, 0.25, 0.2503], ["Si", 0.0, 0.5, 0.2503], ["Si", 0.25, 0.75, 0.2503], ["Si", 0.5, 0.0, 0.2503], ["Si", 0.75, 0.25, 0.2503], ["Si", 0.5, 0.5, 0.2503], ["Si", 0.75, 0.75, 0.2503], ["Si", 0.125, 0.375, 0.2086], ["Si", 0.375, 0.125, 0.2086], ["Si", 0.125, 0.875, 0.2086], ["Si", 0.375, 0.625, 0.2086], ["Si", 0.625, 0.375, 0.2086], ["Si", 0.875, 0.125, 0.2086], ["Si", 0.625, 0.875, 0.2086], ["Si", 0.875, 0.625, 0.2086], ["Si", 0.0, 0.25, 0.1669], ["Si", 0.25, 0.0, 0.1669], ["Si", 0.0, 0.75, 0.1669], ["Si", 0.25, 0.5, 0.1669], ["Si", 0.5, 0.25, 0.1669], ["Si", 0.75, 0.0, 0.1669], ["Si", 0.5, 0.75, 0.1669], ["Si", 0.75, 0.5, 0.1669], ["Si", 0.125, 0.125, 0.1251], ["Si", 0.375, 0.375, 0.1251], ["Si", 0.125, 0.625, 0.1251], ["Si", 0.375, 0.875, 0.1251], ["Si", 0.625, 0.125, 0.1251], ["Si", 0.875, 0.375, 0.1251], ["Si", 0.625, 0.625, 0.1251], ["Si", 0.875, 0.875, 0.1251], ["Si", 0.999, 0.003, 0.0825], ["Si", 0.2519, 0.2511, 0.0818], ["Si", 0.0019, 0.5018, 0.083], ["Si", 0.2463, 0.7556, 0.0821], ["Si", 0.5046, 0.9952, 0.0832], ["Si", 0.7455, 0.2565, 0.0849], ["Si", 0.5006, 0.5013, 0.0821], ["Si", 0.7497, 0.7487, 0.081], ["Si", 0.1336, 0.3859, 0.0401], ["Si", 0.3883, 0.1279, 0.0423], ["Si", 0.1219, 0.8847, 0.0376], ["Si", 0.3746, 0.6291, 0.043], ["Si", 0.6323, 0.3818, 0.0399], ["Si", 0.8736, 0.1371, 0.0449], ["Si", 0.6263, 0.8729, 0.0378], ["Si", 0.8779, 0.6242, 0.0396], ["Si", 0.9845, 0.2747, 0.0031], ["Si", 0.2859, 0.9834, 0.0013], ["Si", 0.0164, 0.734, 0.9975], ["Si", 0.2374, 0.5372, 0.997], ["Si", 0.5306, 0.2369, 0.999], ["Si", 0.7387, 0.0307, 0.0015], ["Si", 0.5047, 0.8111, 0.9785], ["Si", 0.7788, 0.48, 0.9954], ["O", 0.6348, 0.1325, 0.9861], ["O", 0.4853, 0.7789, 0.5287], ["O", 0.0554, 0.1889, 0.9705], ["O", 0.0712, 0.8215, 0.5683], ["O", 0.3427, 0.9217, 0.7437], ["O", 0.3952, 0.4837, 0.7986], ["O", 0.8384, 0.1425, 0.5224], ["O", 0.7267, 0.5384, 0.9531], ["O", 0.9637, 0.7704, 0.9524], ["O", 0.128, 0.6293, 0.4293], ["Ga", 0.5761, 0.082, 0.7112], ["Ga", 0.9103, 0.9802, 0.9194], ["O", 0.8377, 0.7693, 0.7198], ["O", 0.1704, 0.0882, 0.7475], ["Ga", 0.1028, 0.608, 0.676], ["O", 0.7503, 0.2304, 0.8346], ["O", 0.2597, 0.6626, 0.547], ["O", 0.9831, 0.7702, 0.7917], ["Ga", 0.6782, 0.1135, 0.8687], ["Ga", 0.9264, 0.5496, 0.5224], ["Ga", 0.1264, 0.1069, 0.8025], ["O", 0.8364, 0.1172, 0.893], ["O", 0.0468, 0.2467, 0.8865], ["O", 0.8935, 0.5471, 0.7683], ["O", 0.9093, 0.9929, 0.5947], ["O", 0.8796, 0.8534, 0.8812], ["O", 0.6207, 0.5653, 0.5426], ["O", 0.7052, 0.8435, 0.5699], ["Ga", 0.1103, 0.6914, 0.7678], ["O", 0.9368, 0.5726, 0.6823], ["O", 0.5194, 0.5097, 0.4648], ["Ga", 0.2751, 0.5778, 0.8222], ["Ga", 0.6262, 0.2207, 0.6261], ["O", 0.271, 0.9619, 0.5127], ["Ge", 0.5224, 0.4569, 0.5149], ["Ga", 0.5377, 0.4443, 0.8326], ["O", 0.3902, 0.4378, 0.5447], ["O", 0.472, 0.2967, 0.9584], ["O", 0.1613, 0.2069, 0.6724], ["Ga", 0.8919, 0.941, 0.6478], ["O", 0.2217, 0.2045, 0.4628], ["O", 0.4696, 0.8554, 0.8161], ["O", 0.6279, 0.1309, 0.428], ["O", 0.6216, 0.7214, 0.8807], ["O", 0.4262, 0.0911, 0.6842], ["O", 0.0393, 0.0097, 0.4586], ["Ga", 0.1849, 0.2316, 0.6155], ["Ga", 0.2499, 0.6047, 0.9072], ["O", 0.2557, 0.7264, 0.7937], ["O", 0.2069, 0.2577, 0.8133], ["Ga", 0.8149, 0.6351, 0.6492], ["O", 0.2902, 0.0551, 0.9543], ["O", 0.5, 0.8681, 0.6422], ["Ge", 0.3863, 0.733, 0.5689], ["O", 0.5022, 0.105, 0.7656], ["Ge", 0.8492, 0.7105, 0.7694], ["O", 0.8037, 0.5031, 0.6144], ["O", 0.8574, 0.3053, 0.7455], ["O", 0.9687, 0.108, 0.8163], ["O", 0.3682, 0.365, 0.4299], ["Ga", 0.4098, 0.4429, 0.6003], ["Ga", 0.7424, 0.8115, 0.8518], ["O", 0.3236, 0.8673, 0.592], ["O", 0.617, 0.3292, 0.5276], ["O", 0.9443, 0.0532, 0.6885], ["Ga", 0.5984, 0.5874, 0.9223], ["O", 0.7249, 0.7562, 0.799], ["O", 0.1281, 0.4611, 0.707], ["O", 0.1251, 0.5373, 0.7925], ["O", 0.3638, 0.8574, 0.9897], ["O", 0.4451, 0.6233, 0.6063], ["O", 0.4889, 0.9729, 0.4619], ["O", 0.3393, 0.28, 0.7363], ["O", 0.368, 0.6476, 0.8677], ["Ga", 0.3569, 0.3164, 0.7925], ["O", 0.5452, 0.0815, 0.6093], ["Ga", 0.5785, 0.96, 0.79], ["Ga", 0.9464, 0.1339, 0.5626], ["Ga", 0.903, 0.36, 0.6177], ["O", 0.8194, 0.9755, 0.9646], ["O", 0.2655, 0.0903, 0.6012], ["Ga", 0.7762, 0.2847, 0.5058], ["O", 0.3111, 0.7686, 0.4543], ["O", 0.3802, 0.6884, 0.6953], ["O", 0.2816, 0.5067, 0.95], ["Ga", 0.6292, 0.9336, 0.6098], ["Ga", 0.947, 0.4399, 0.7194], ["O", 0.5331, 0.1351, 0.8967], ["Ga", 0.7831, 0.3549, 0.7953], ["O", 0.7817, 0.3097, 0.4516], ["Ga", 0.1813, 0.3257, 0.8653], ["O", 0.1271, 0.6358, 0.9873], ["O", 0.29, 0.3664, 0.634], ["O", 0.2828, 0.2454, 0.9017], ["O", 0.361, 0.9034, 0.891], ["Ga", 0.4894, 0.7016, 0.6552], ["O", 0.8665, 0.8702, 0.4312], ["O", 0.6617, 0.4638, 0.7978], ["O", 0.0957, 0.0822, 0.542], ["O", 0.8838, 0.3742, 0.984], ["O", 0.5358, 0.4552, 0.8902], ["Ge", 0.1285, 0.6694, 0.5787], ["Ga", 0.3444, 0.0983, 0.7356], ["Ga", 0.9727, 0.7167, 0.8994], ["O", 0.772, 0.2602, 0.6013], ["O", 0.8494, 0.7018, 0.5336], ["Ga", 0.4544, 0.2949, 0.902], ["Ga", 0.1963, 0.9588, 0.5648], ["Ga", 0.3766, 0.0002, 0.6348], ["O", 0.5631, 0.3783, 0.6135], ["O", 0.1881, 0.4926, 0.8668], ["Ga", 0.9841, 0.5238, 0.8238], ["O", 0.4942, 0.6811, 0.9538], ["O", 0.6731, 0.9711, 0.8375], ["Ga", 0.4675, 0.7844, 0.8694], ["Ga", 0.4398, 0.0196, 0.9254], ["O", 0.9253, 0.3285, 0.6729], ["O", 0.8975, 0.7744, 0.6296], ["O", 0.912, 0.6024, 0.8656], ["O", 0.63, 0.9354, 0.7354], ["O", 0.8379, 0.4132, 0.539], ["Ga", 0.3138, 0.8799, 0.7969], ["Ga", 0.2425, 0.3432, 0.6932], ["Ge", 0.9165, 0.2116, 0.8538], ["O", 0.0347, 0.5491, 0.5659], ["O", 0.2213, 0.9448, 0.6696], ["O", 0.932, 0.3626, 0.8263], ["O", 0.4605, 0.2895, 0.8379], ["Ga", 0.6734, 0.7267, 0.5241], ["O", 0.178, 0.6488, 0.6295], ["O", 0.6568, 0.6821, 0.6694], ["O", 0.5532, 0.914, 0.9453], ["Ga", 0.2793, 0.8172, 0.7028], ["O", 0.6802, 0.1877, 0.6839], ["Ga", 0.8458, 0.2022, 0.6986], ["Ga", 0.1591, 0.074, 0.4887], ["Ga", 0.1913, 0.902, 0.8822], ["O", 0.726, 0.9446, 0.6585], ["Ga", 0.6973, 0.4274, 0.5745], ["Ga", 0.1561, 0.1533, 0.929], ["Ga", 0.8893, 0.825, 0.5718], ["Ga", 0.1159, 0.0585, 0.6942], ["O", 0.2056, 0.9718, 0.8281], ["O", 0.1448, 0.739, 0.8918], ["O", 0.0828, 0.0018, 0.9101], ["O", 0.1307, 0.7341, 0.7139], ["O", 0.6859, 0.7401, 0.4677], ["O", 0.9669, 0.5078, 0.4706], ["Ga", 0.6953, 0.8255, 0.6991], ["O", 0.0276, 0.2621, 0.595], ["Ga", 0.3914, 0.8684, 0.4881]]}, "structure_after_r2scan": {"lattice_angstrom": [[10.88, 0.0, 0.0], [0.0, 10.88, 0.0], [0.0, 0.0, 32.602]], "sites_fractional": [["Si", 0.9748, 0.9697, 0.417], ["Si", 0.2652, 0.2639, 0.4192], ["Si", 0.0162, 0.5322, 0.4238], ["Si", 0.2352, 0.7269, 0.4147], ["Si", 0.5273, 0.0272, 0.4174], ["Si", 0.7304, 0.235, 0.4123], ["Si", 0.473, 0.4701, 0.4175], ["Si", 0.7542, 0.7761, 0.4239], ["Si", 0.117, 0.3767, 0.3807], ["Si", 0.3725, 0.1235, 0.3766], ["Si", 0.122, 0.8703, 0.3751], ["Si", 0.3756, 0.6184, 0.3749], ["Si", 0.6194, 0.3756, 0.3736], ["Si", 0.8761, 0.1205, 0.3756], ["Si", 0.6233, 0.8764, 0.3763], ["Si", 0.8657, 0.6276, 0.381], ["Si", 0.0003, 0.2504, 0.3354], ["Si", 0.2481, 0.9981, 0.3346], ["Si", 0.9938, 0.7451, 0.335], ["Si", 0.2452, 0.4945, 0.3349], ["Si", 0.4956, 0.2475, 0.3334], ["Si", 0.7495, 0.9981, 0.3337], ["Si", 0.4998, 0.7488, 0.3346], ["Si", 0.75, 0.5025, 0.3351], ["Si", 0.125, 0.125, 0.292], ["Si", 0.375, 0.375, 0.292], ["Si", 0.125, 0.625, 0.292], ["Si", 0.375, 0.875, 0.292], ["Si", 0.625, 0.125, 0.292], ["Si", 0.875, 0.375, 0.292], ["Si", 0.625, 0.625, 0.292], ["Si", 0.875, 0.875, 0.292], ["Si", 0.0, 0.0, 0.2503], ["Si", 0.25, 0.25, 0.2503], ["Si", 0.0, 0.5, 0.2503], ["Si", 0.25, 0.75, 0.2503], ["Si", 0.5, 0.0, 0.2503], ["Si", 0.75, 0.25, 0.2503], ["Si", 0.5, 0.5, 0.2503], ["Si", 0.75, 0.75, 0.2503], ["Si", 0.125, 0.375, 0.2086], ["Si", 0.375, 0.125, 0.2086], ["Si", 0.125, 0.875, 0.2086], ["Si", 0.375, 0.625, 0.2086], ["Si", 0.625, 0.375, 0.2086], ["Si", 0.875, 0.125, 0.2086], ["Si", 0.625, 0.875, 0.2086], ["Si", 0.875, 0.625, 0.2086], ["Si", 0.0, 0.25, 0.1669], ["Si", 0.25, 0.0, 0.1669], ["Si", 0.0, 0.75, 0.1669], ["Si", 0.25, 0.5, 0.1669], ["Si", 0.5, 0.25, 0.1669], ["Si", 0.75, 0.0, 0.1669], ["Si", 0.5, 0.75, 0.1669], ["Si", 0.75, 0.5, 0.1669], ["Si", 0.125, 0.125, 0.1251], ["Si", 0.375, 0.375, 0.1251], ["Si", 0.125, 0.625, 0.1251], ["Si", 0.375, 0.875, 0.1251], ["Si", 0.625, 0.125, 0.1251], ["Si", 0.875, 0.375, 0.1251], ["Si", 0.625, 0.625, 0.1251], ["Si", 0.875, 0.875, 0.1251], ["Si", 0.9991, 0.0025, 0.0828], ["Si", 0.2525, 0.2498, 0.082], ["Si", 0.0031, 0.5, 0.083], ["Si", 0.2463, 0.7552, 0.0823], ["Si", 0.505, 0.9943, 0.0832], ["Si", 0.7463, 0.2553, 0.0849], ["Si", 0.5024, 0.4997, 0.0822], ["Si", 0.7504, 0.747, 0.0813], ["Si", 0.1329, 0.3814, 0.0399], ["Si", 0.387, 0.1258, 0.0422], ["Si", 0.1201, 0.8821, 0.0376], ["Si", 0.3728, 0.6254, 0.0439], ["Si", 0.6315, 0.3793, 0.0394], ["Si", 0.8736, 0.1347, 0.0449], ["Si", 0.6286, 0.8722, 0.0381], ["Si", 0.8769, 0.621, 0.0398], ["Si", 0.9843, 0.2707, 0.0035], ["Si", 0.2861, 0.9783, 0.0024], ["Si", 0.0157, 0.7298, 0.9984], ["Si", 0.2351, 0.5332, 0.9984], ["Si", 0.5307, 0.2317, 0.9995], ["Si", 0.7394, 0.0282, 0.0022], ["Si", 0.508, 0.8079, 0.9802], ["Si", 0.7803, 0.4758, 0.9958], ["O", 0.6354, 0.1289, 0.9863], ["O", 0.4842, 0.7785, 0.527], ["O", 0.0524, 0.1834, 0.9702], ["O", 0.0716, 0.8263, 0.5677], ["O", 0.3421, 0.9141, 0.744], ["O", 0.3937, 0.475, 0.8008], ["O", 0.8387, 0.1472, 0.5207], ["O", 0.7301, 0.5338, 0.9529], ["O", 0.9592, 0.7643, 0.9534], ["O", 0.1285, 0.6305, 0.4287], ["Ga", 0.5778, 0.0846, 0.712], ["Ga", 0.9093, 0.9747, 0.9198], ["O", 0.8387, 0.7733, 0.7199], ["O", 0.1703, 0.0828, 0.7466], ["Ga", 0.1019, 0.6055, 0.676], ["O", 0.7491, 0.2146, 0.8324], ["O", 0.2583, 0.6636, 0.5472], ["O", 0.9869, 0.769, 0.7912], ["Ga", 0.6757, 0.1065, 0.869], ["Ga", 0.928, 0.5521, 0.5213], ["Ga", 0.1272, 0.0994, 0.8012], ["O", 0.8347, 0.1107, 0.8929], ["O", 0.0451, 0.2386, 0.8859], ["O", 0.8915, 0.5486, 0.7682], ["O", 0.9017, 0.9938, 0.5922], ["O", 0.8769, 0.8463, 0.8824], ["O", 0.6217, 0.5674, 0.5413], ["O", 0.7032, 0.8438, 0.5681], ["Ga", 0.1128, 0.6847, 0.7685], ["O", 0.9347, 0.5737, 0.6821], ["O", 0.522, 0.5153, 0.4632], ["Ga", 0.2731, 0.5688, 0.8236], ["Ga", 0.6233, 0.2226, 0.6256], ["O", 0.2717, 0.9651, 0.5117], ["Ge", 0.5242, 0.4603, 0.513], ["Ga", 0.5357, 0.4399, 0.8348], ["O", 0.3916, 0.4414, 0.5422], ["O", 0.4704, 0.2896, 0.9588], ["O", 0.1644, 0.2064, 0.6719], ["Ga", 0.8947, 0.9404, 0.646], ["O", 0.2231, 0.2088, 0.4628], ["O", 0.4696, 0.8492, 0.8168], ["O", 0.6291, 0.1334, 0.4276], ["O", 0.6197, 0.7138, 0.8814], ["O", 0.4276, 0.0851, 0.6849], ["O", 0.0389, 0.0151, 0.458], ["Ga", 0.1833, 0.2326, 0.615], ["Ga", 0.248, 0.5975, 0.9083], ["O", 0.2558, 0.7185, 0.796], ["O", 0.2104, 0.2479, 0.8141], ["Ga", 0.8161, 0.635, 0.6474], ["O", 0.2887, 0.0475, 0.9548], ["O", 0.5019, 0.8657, 0.6402], ["Ge", 0.3867, 0.7343, 0.5678], ["O", 0.5013, 0.1013, 0.767], ["Ge", 0.852, 0.7123, 0.7689], ["O", 0.8035, 0.502, 0.6133], ["O", 0.855, 0.3055, 0.7455], ["O", 0.9704, 0.1012, 0.8161], ["O", 0.3706, 0.367, 0.4295], ["Ga", 0.4074, 0.4435, 0.5979], ["Ga", 0.7411, 0.8041, 0.8525], ["O", 0.3249, 0.869, 0.5903], ["O", 0.6179, 0.332, 0.5252], ["O", 0.9461, 0.0522, 0.6864], ["Ga", 0.5986, 0.5824, 0.9236], ["O", 0.7279, 0.7529, 0.7995], ["O", 0.1261, 0.4583, 0.7064], ["O", 0.1211, 0.5318, 0.7944], ["O", 0.3657, 0.8532, 0.9912], ["O", 0.4452, 0.6236, 0.6046], ["O", 0.4908, 0.976, 0.4618], ["O", 0.34, 0.2759, 0.7367], ["O", 0.3658, 0.6423, 0.8691], ["Ga", 0.3611, 0.306, 0.793], ["O", 0.5428, 0.0819, 0.6089], ["Ga", 0.5786, 0.9545, 0.7902], ["Ga", 0.9447, 0.1346, 0.5613], ["Ga", 0.8998, 0.3572, 0.6178], ["O", 0.8185, 0.9718, 0.9649], ["O", 0.2632, 0.0895, 0.6014], ["Ga", 0.778, 0.2894, 0.5038], ["O", 0.3096, 0.7703, 0.4542], ["O", 0.3843, 0.6851, 0.6934], ["O", 0.2826, 0.5027, 0.9515], ["Ga", 0.63, 0.9352, 0.6086], ["Ga", 0.9452, 0.438, 0.7185], ["O", 0.5311, 0.1274, 0.8973], ["Ga", 0.7777, 0.3445, 0.7949], ["O", 0.7842, 0.3141, 0.4497], ["Ga", 0.1805, 0.3171, 0.8654], ["O", 0.1268, 0.6332, 0.9873], ["O", 0.2878, 0.3686, 0.6314], ["O", 0.2806, 0.2382, 0.9025], ["O", 0.3573, 0.8958, 0.8915], ["Ga", 0.4941, 0.6996, 0.6535], ["O", 0.8667, 0.8736, 0.4312], ["O", 0.6626, 0.458, 0.8013], ["O", 0.0951, 0.084, 0.5411], ["O", 0.8854, 0.3713, 0.9839], ["O", 0.5345, 0.4506, 0.8922], ["Ge", 0.1272, 0.6742, 0.5788], ["Ga", 0.3449, 0.0927, 0.7358], ["Ga", 0.9694, 0.7096, 0.9008], ["O", 0.7679, 0.2623, 0.5995], ["O", 0.85, 0.7043, 0.5313], ["Ga", 0.4524, 0.2877, 0.9029], ["Ga", 0.1979, 0.9621, 0.5639], ["Ga", 0.3782, 0.9995, 0.6342], ["O", 0.5604, 0.3797, 0.6116], ["O", 0.1899, 0.4837, 0.8684], ["Ga", 0.9749, 0.5185, 0.8231], ["O", 0.499, 0.6755, 0.9568], ["O", 0.67, 0.9622, 0.8391], ["Ga", 0.4661, 0.7782, 0.8698], ["Ga", 0.4369, 0.0118, 0.9253], ["O", 0.9188, 0.3272, 0.6728], ["O", 0.8965, 0.7735, 0.627], ["O", 0.9098, 0.5972, 0.8662], ["O", 0.6286, 0.9333, 0.7352], ["O", 0.8381, 0.4167, 0.5373], ["Ga", 0.3143, 0.8725, 0.7969], ["Ga", 0.2459, 0.3431, 0.6929], ["Ge", 0.9146, 0.2034, 0.8531], ["O", 0.033, 0.5548, 0.5654], ["O", 0.227, 0.9413, 0.6691], ["O", 0.9243, 0.3572, 0.8272], ["O", 0.4616, 0.2839, 0.8401], ["Ga", 0.6731, 0.7284, 0.5227], ["O", 0.1739, 0.6547, 0.6297], ["O", 0.66, 0.6822, 0.6683], ["O", 0.5514, 0.908, 0.9451], ["Ga", 0.2823, 0.8124, 0.7017], ["O", 0.6769, 0.1906, 0.6828], ["Ga", 0.8441, 0.1979, 0.6993], ["Ga", 0.1599, 0.0774, 0.4881], ["Ga", 0.1877, 0.8935, 0.8815], ["O", 0.7279, 0.9427, 0.657], ["Ga", 0.6976, 0.4274, 0.5731], ["Ga", 0.1544, 0.1458, 0.9294], ["Ga", 0.8876, 0.8266, 0.5699], ["Ga", 0.1173, 0.0554, 0.6926], ["O", 0.2035, 0.9629, 0.8279], ["O", 0.1418, 0.7313, 0.893], ["O", 0.0812, 0.9946, 0.9099], ["O", 0.137, 0.7265, 0.7149], ["O", 0.6849, 0.7434, 0.4666], ["O", 0.9687, 0.507, 0.4698], ["Ga", 0.6963, 0.8268, 0.6982], ["O", 0.0247, 0.261, 0.5947], ["Ga", 0.3918, 0.8714, 0.487]]}, "definitions": "The barrier for holes is the channel's valence edge less the insulator's, and that for electrons is the insulator's conduction edge less the channel's. By our own rule, the glass's valence edge passes over one filled level for every 20 anions, which in oxides usually puts it 0.2 to 0.7 eV under the highest, and with nitrogen can put it further. Its conduction edge passes over up to as many empty levels that are spread over fewer than ten atoms.", "notes_on_the_results": {"why_null": "Most of this design's stacks have no gap, so charge can cross their interfaces and pin the line-up. The mean barriers are left null, as are those of each stack with no gap."}, "run_times": ["r²SCAN and HSE06 on the channel's crystal in our DFT code (8 atoms): 26 s on 16 vCPUs (Intel Xeon).", "melt, quench and vibrations of the glass with PET-MAD, 6 runs (125 atoms): 2,273 to 2,785 s each on 4 vCPUs (AMD EPYC).", "r²SCAN relaxation of the glass in our DFT code, 6 runs (125 atoms): 166 to 715 s each on 16 vCPUs (AMD EPYC, Intel Xeon).", "levels of the glass in our DFT code, once with HSE06 and twice with dielectric-dependent PBE0, 6 runs (125 atoms): 466 to 1,133 s each on 16 vCPUs (AMD EPYC, Intel Xeon).", "melt and quench of the insulator on the channel with PET-MAD, 10 runs (239 atoms): 616 to 1,531 s each on 16 vCPUs (AMD EPYC, Intel Xeon).", "r²SCAN relaxation of the stack in our DFT code, 10 runs (239 atoms): 139 to 289 s each on 16 vCPUs (AMD EPYC, Intel Xeon)."]}